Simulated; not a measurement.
{"formula": "Ba4PdZn3", "space_group": "Pmm2", "property": "phonon-limited electrical resistivity", "method": {"name": "Harmonic phonons and their coupling to the electrons by linear response in r²SCAN, without spin–orbit coupling, and then the Boltzmann equation, whose result our own script scales to the converged plasma energy", "program": "dft", "known_error": "In our tests it gave 0.35 to 1.6 times the measured resistivities of 37 compounds, and typically 0.85 times."}, "notes": ["The mesh of phonons stands for a supercell 14 Å wide. The electrons' smearing of 0.4 eV, with which the phonons were calculated, can hide a weak charge-density wave. For the sums over the Fermi surface, the phonons and their coupling were interpolated onto a much denser mesh.", "The resistivity that is given without an axis is the inverse of the conductivity's mean over directions, the mean free path is a mean too, and the plasma energy a root mean square.", "Spin fluctuations are left out, and if they are strong here they would add to the resistivity.", "In our tests on 20 superconductors, λ in r²SCAN was typically 1.5 times the value inferred from experiment."], "caution": "Some of these results are doubtful; see the notes after them.", "values": {"resistivity_300K_microohm_cm": 130, "resistivity_by_axis_300K_microohm_cm": {"a": 92, "b": 100, "c": 400}, "resistivity_rise_300K_percent_per_K": 0.34, "resistivity_77K_microohm_cm": 30, "resistivity_of_8nm_wire_along_best_of_three_axes_300K_microohm_cm": 110, "current_weighted_mean_free_path_300K_nm": 2.3, "drude_lifetime_300K_fs": 5.8, "electronic_thermal_conductivity_by_wiedemann_franz_300K_W_per_m_K": 5.7, "plasma_energy_eV": 2.6, "plasma_energy_by_axis_eV": {"a": 3.0, "b": 3.0, "c": 1.4}, "root_mean_square_fermi_speed_1e6_m_per_s": 0.32, "states_of_both_spins_at_fermi_level_per_eV_per_atom": 0.88, "electron_phonon_coupling_lambda": 0.72, "transport_electron_phonon_coupling": 0.74, "phonon_energy_below_which_half_of_the_transport_coupling_lies_meV": 5.8, "phonon_energy_below_which_half_of_the_resistivity_at_77K_lies_meV": 5.5}, "structure": {"cell": {"a": 4.73, "b": 4.766, "c": 12.274}, "sites": [["Ba", "1a", 0, 0, 0], ["Ba", "1b", 0, 0.5, 0.4799], ["Ba", "1c", 0.5, 0, 0.7081], ["Ba", "1d", 0.5, 0.5, 0.2087], ["Pd", "1a", 0, 0, 0.301], ["Zn", "1b", 0, 0.5, 0.8024], ["Zn", "1c", 0.5, 0, 0.3977], ["Zn", "1d", 0.5, 0.5, 0.9056]], "relaxed_in": "r²SCAN", "starting_structure": "a calculated one from the Alexandria database"}, "ground_state": {"method": "r²SCAN", "program": "dft", "energy_above_hull_meV_per_atom": 33, "magnetic_order": "none"}, "notes_on_the_results": {"notes": ["In μΩ cm, the resistivity is 1207 times the transport coupling, λ_tr, over the square of the plasma energy in eV, times 0.99 for how fully 300 K excites the phonons, and times 0.96 for the rest: the current favours the states that scatter least, and the bands change within kT of the Fermi level. The rise with temperature and the value at 77 K are by Ziman's formula, which at 77 K lay 10 to 80% above the full Boltzmann equation in our tests.", "The mean free path is so short that a real crystal's resistivity would begin to saturate, below the value given. The wire is a square one along a, the best of three directions at right angles, whose walls scatter every electron diffusely. Wires in other directions may differ: in our two tests on cubic metals, they gave up to 7% more in NiAl, and about twice as much in ReO₃.", "The mean free path isn't scaled to the converged plasma energy, and its convergence with the mesh for the Fermi surface wasn't checked. With an eighth of the points on the mesh for the Fermi surface, the resistivity comes out within 1%, and the wire's differs by under 1%. The full mesh's density of states is within 3% of the converged one. There were 2 runs, in which the phonons' mesh, the k-points and the Fermi surface's mesh stood for supercells of the following widths. At 12, 37 and 98 Å, the softest phonons depended much on their interpolation, and λ was 0.72. The run at 14, 29 and 114 Å gave this result. At q = (0, 0, 0.5), q = (0, 0.5, 0), q = (0, 0.5, 0.5), q = (0.5, 0, 0.5), q = (0.5, 0.5, 0) and q = (0.5, 0.5, 0.5) in the reciprocal axes of the cell that is given, where a distortion would double the primitive cell, the phonons are merely interpolated, so an instability there could be missed. Plainly interpolated, some phonons would be imaginary, and only their correction on a finer mesh of k-points makes them real, so λ is rougher than usual."]}, "run_times": {"this_property": ["r²SCAN single point, 2 runs (8 atoms): 8 s (32 k-points) and 31 s (336 k-points) on 4 vCPUs (Intel Xeon).", "r²SCAN relaxation (8 atoms, 128 k-points, 2 steps): 15 s on 16 vCPUs (Intel Xeon).", "r²SCAN DFPT electron–phonon coupling with its ground state, Boltzmann resistivity and Eliashberg equations, 2 runs (8 atoms): 33 min (96 k-points, 12-point q-mesh, 6,144-point fine k- and q-mesh) and 40 min (243 k-points, 9-point q-mesh, 4,608-point fine k- and q-mesh) on 60 vCPUs (Intel Xeon).", "Together these used 74 vCPU-hours."]}}